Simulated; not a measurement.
{"formula": "Ba8AgBi5", "space_group": "I-4", "property": "spin–orbit splittings at the band edges", "method": {"name": "r²SCAN with spin–orbit coupling", "program": "dft", "known_error": "In our tests on 11 semiconductors with no atom heavier than tellurium, r²SCAN's split-off energies were typically 5% under the measured ones (in Carrier and Wei, arXiv:cond-mat/0403409), while its gaps are usually too narrow, and its spin splittings have had only one test against measurement (Sakano et al., arXiv:1205.3005)."}, "notes": ["The bands, and so the gap, were made self-consistent with spin–orbit coupling, with no atom moved.", "Coordinates of k are in the reciprocal axes of the conventional cell.", "The remaining notes are on the crystal's structure and ground state.", "The ground state's two gaps alone don't show whether spin–orbit coupling has inverted the bands.", "With spin–orbit coupling a gap in r²SCAN+rVV10 is usually too narrow, unless the bands are inverted, so it needn't be nearer the real one than the gap without."], "caution": "Some of these results are doubtful; see the notes after them.", "structure": {"cell": {"a": 10.583, "c": 10.557}, "sites": [["Ba", "8g", 0.0741, 0.1823, 0.312], ["Ba", "8g", 0.0751, 0.3301, 0.9492], ["Ag", "2a", 0, 0, 0], ["Bi", "2c", 0, 0.5, 0.25], ["Bi", "8g", 0.1294, 0.2515, 0.6296]], "relaxed_in": "r²SCAN+rVV10", "starting_structure": "a calculated one from the Alexandria database"}, "values": {"r²SCAN_gap_without_the_coupling_eV": 0.92, "r²SCAN_gap_with_the_coupling_eV": 0.6, "valence_top_at": "near k = (0.32, 0.05, 0)", "conduction_bottom_at": "near k = (0.5, 0.17, 0.5)", "valence_spin_splitting_meV": 160, "conduction_spin_splitting_meV": 13, "conduction_spin_splitting_coefficient_α_eV_Å": 0.14}, "ground_state": {"method": "r²SCAN+rVV10", "program": "dft", "energy_above_hull_meV_per_atom": 1, "magnetic_order": "none"}, "notes_on_the_results": {"notes": ["In so narrow a gap the coupling may have inverted the bands, which this calculation doesn't check.", "Without the coupling, neither edge is a threefold level that lies clear of the other bands, so no split-off energy is given.", "Spins at the valence edge: the band's two branches lie 163 meV apart. The edge lies 0.194 Å⁻¹ from Γ, where time reversal makes them meet, and 94 meV higher than the band there. The mean of the two branches is higher at the edge too, and without the coupling the edge already lies 0.17 Å⁻¹ from Γ. So it has been moved by something besides the splitting, and no linear coefficient describes it. Close to Γ the band's branches part by 2αk, with α of 0.56 eV Å across [0 0 1] and next to nothing along it, which doesn't count as the edge's.", "Spins at the conduction edge: the band's two branches lie 13 meV apart. The edge lies 0.099 Å⁻¹ from the zone-boundary point k = (0.5, 0, 0.5), where time reversal makes them meet, and 4.9 meV lower than the band there. Near that point they part by 2αk, with a linear coefficient α of 0.14 eV Å roughly along [1 2 3] and next to nothing across it. The edge's offset is partly in a direction with less splitting, and parts the levels only as 0.059 Å⁻¹ would at the largest α. The spins keep mostly to one axis, along [1 2 −1]. Their component along it makes up 92% of their squared length, with each direction of k weighted by its splitting squared. The points that are equivalent to it, or nearly, have other axes, and over them all the share is 41%. Rashba's pattern makes up 35% of the spins' squared length, with the same weights.", "The remaining notes are on the crystal's structure and ground state.", "At its size, the gap in r²SCAN+rVV10 is typically 20 to 40% too narrow, by our tests, and can be under half the real one."]}, "run_times": {"this_property": ["r²SCAN single point, 2 runs (14 atoms): 14 s (3×3×3 k-mesh) and 30 s (4×4×4 k-mesh) on 4 vCPUs (AMD EPYC).", "r²SCAN single point with band energies, 2 runs (14 atoms, 45 k-points): 16 s (bands at 53 k-points) and 19 s (bands at 44 k-points) on 16 vCPUs (AMD EPYC).", "r²SCAN single point with band energies (14 atoms, 45 k-points, bands at 15 k-points): 44 s on 4 vCPUs (AMD EPYC).", "r²SCAN+SOC single point with band energies (14 atoms, 3×3×3 k-mesh, with a search for the band edges over many further k-points): 85 s on 16 vCPUs (AMD EPYC).", "Together these used 38 vCPU-minutes."]}}